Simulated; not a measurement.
{"formula": "Ba2NiOsO6", "space_group": "Fm-3m", "property": "phonon-limited electrical resistivity", "method": {"name": "Harmonic phonons and their coupling to each spin's electrons by linear response in PBEsol, without spin–orbit coupling, and then the Boltzmann equation with the spins held in the ground state's order, whose result our own script scales to the converged plasma energies", "program": "dft", "known_error": "It leaves out magnons and disorder of the spins, and in our tests it gave 0.24 to 0.79 times the measured resistivities of seven magnets that are ordered at 300 K, and Fe's current a polarisation of 21%, against 77% measured in a film (arXiv:2412.20531)."}, "notes": ["The mesh of phonons stands for a supercell 11 Å wide.", "The current is shared between the spins by Ziman's formula, as if only phonons scattered, and no collision flipped a spin.", "Magnons and disorder of the spins are left out. They add to the resistivity and mix the two spins' currents, the more so the nearer the ordering temperature is, which isn't calculated here. Spin–orbit coupling, which mixes the spins, is left out too, and may matter with Os.", "A magnet's phonons are interpolated plainly, with no correction from the mesh for the Fermi surface, which can put λ a fifth or more off.", "These numbers are for spins that are held in order, which can itself make directions differ. If the real crystal orders only below 300 K, or not at all, then at 300 K its current isn't polarised, and any disordered moments may scatter more than the phonons do.", "It's in PBEsol since we don't run r²SCAN's linear response on magnets.", "The remaining notes are on the crystal's structure and ground state.", "Without a U, r²SCAN can turn an insulating oxide or halide with moments into a metal.", "The magnetic orders were compared without spin–orbit coupling, which is strong on Os, and can change which is lowest.", "r²SCAN can give a metal moments that are too large, or that the real one lacks, and can choose the wrong order."], "caution": "Some of these results are doubtful; see the notes after them.", "values": {"resistivity_300K_microohm_cm": 73, "current_weighted_mean_free_path_300K_nm": 7.1, "currents_spin_polarisation_towards_the_majority_percent": -37, "carriers_by_spin": {"majority": {"plasma_energy_eV": 1.6, "states_at_fermi_level_per_eV_per_atom": 0.67, "electron_phonon_coupling_lambda": 0.59, "transport_electron_phonon_coupling": 0.63}, "minority": {"plasma_energy_eV": 1.2, "states_at_fermi_level_per_eV_per_atom": 0.094, "electron_phonon_coupling_lambda": 0.16, "transport_electron_phonon_coupling": 0.2}}}, "structure": {"cell": {"a": 8.035}, "sites": [["Ba", "8c", 0.25, 0.25, 0.25], ["Ni", "4a", 0, 0, 0], ["Os", "4b", 0.5, 0.5, 0.5], ["O", "24e", 0.2592, 0, 0]], "relaxed_in": "r²SCAN", "starting_structure": "a calculated one from the Open Quantum Materials Database"}, "ground_state": {"method": "r²SCAN", "program": "dft", "energy_above_hull_meV_per_atom": 0, "magnetic_order": "ferromagnetic"}, "notes_on_the_results": {"notes": ["The values aren't for the structure given, but for the one to which it relaxes again in PBEsol, where its volume is 2.6% smaller. The moments within its atoms' spheres are 6% below the ground state's, and its net moment is 3.78 μB per formula unit, against the ground state's 4.00.", "Any mean free path isn't scaled to the converged plasma energies, and its convergence wasn't checked. With an eighth of the points on the mesh for the Fermi surface, the resistivity differs by 3%. For a spin that carries much of the current, the density of states on the mesh for the Fermi surface is 4% below the converged one, so λ is probably about as much too low. The phonons' own mesh wasn't refined.", "The remaining notes are on the crystal's structure and ground state.", "The Os ions lie on a symmetry axis and, by a rough count from the net moment, may have their d level partly filled. Uniform strains that split it led to no clearly lower state, but no run started from a Jahn–Teller distortion that alternates from ion to ion. So r²SCAN could have missed a gap that needs such a distortion, or an order of the orbitals or charges."]}, "run_times": {"this_property": ["PBEsol single point, 2 runs (10 atoms, spin-polarised): 7 s (4×4×4 k-mesh) and 13 s (9×9×9 k-mesh) on 4 vCPUs (AMD EPYC).", "PBEsol relaxation (10 atoms, 7×7×7 k-mesh, spin-polarised, 5 steps): 15 s on 4 vCPUs (AMD EPYC).", "PBEsol DFPT electron–phonon coupling with its ground state and Boltzmann resistivity (10 atoms, 6×6×6 k-mesh, 2×2×2 q-mesh, 16×16×16 fine k- and q-mesh, spin-polarised): 10 min on 16 vCPUs (AMD EPYC).", "Together these used 2.7 vCPU-hours."]}}